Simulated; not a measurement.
{"formula": "Hf3ZrO8", "space_group": "P-1", "property": "band gap", "method": {"name": "HSE06, without phonons or spin–orbit coupling, but for the values that name the coupling", "program": "dft"}, "notes": ["HSE06's band edges were sought on its k-mesh, at points where the ground state's bands lie at or near their edges, and where its own levels pointed to a narrower gap. So a place that symmetry doesn't fix is usually taken from those bands, and is only rough.", "The change that spin–orbit coupling makes to the gap is from HSE06 made self-consistent with it.", "Coordinates of k are in the reciprocal axes of the conventional cell."], "values": {"band_gap_eV": 5.51, "gap_type": "indirect", "valence_top_at": "Γ", "conduction_bottom_at": "zone-boundary point k = (0.5, 0, 0)", "least_direct_gap_eV": 5.58, "least_direct_gap_at": "near k = (0.45, −0.13, 0.01)", "band_gap_with_spin_orbit_eV": 5.51, "least_direct_gap_with_spin_orbit_eV": 5.58}, "structure": {"cell": {"a": 5.124, "b": 5.304, "c": 10.385, "alpha": 89.94, "beta": 89.92, "gamma": 80.54}, "sites": [["Hf", "2i", 0.2232, 0.2082, 0.4791], ["Hf", "2i", 0.2236, 0.2084, 0.9794], ["Hf", "2i", 0.2244, 0.7089, 0.7712], ["Zr", "2i", 0.224, 0.7088, 0.2711], ["O", "2i", 0.0497, 0.9791, 0.1281], ["O", "2i", 0.0504, 0.4769, 0.1206], ["O", "2i", 0.0526, 0.9777, 0.6284], ["O", "2i", 0.0536, 0.4797, 0.6207], ["O", "2i", 0.4289, 0.3458, 0.8335], ["O", "2i", 0.4303, 0.342, 0.3333], ["O", "2i", 0.4306, 0.844, 0.4175], ["O", "2i", 0.4314, 0.8451, 0.9164]], "relaxed_in": "r²SCAN", "starting_structure": "an ordered model of a disordered alloy, made by putting other elements into a structure from the Materials Project or the Crystallography Open Database and relaxing it with the learned potential PET-OMat"}, "ground_state": {"method": "r²SCAN", "program": "dft", "energy_above_hull_meV_per_atom": 0, "band_gap_eV": 4.43, "band_gap_with_spin_orbit_eV": 4.43, "magnetic_order": "none"}, "notes_on_the_results": {"on_the_method": {"known_error": "In our tests on crystals other than halides to which it gave 4 to 6 eV, HSE06 missed 14 measured band gaps by 0.4 eV on average, nearly always too narrow, and 28 edges of absorption by as much, either way."}}, "run_times": {"this_property": ["HSE06 single point with band energies, 2 runs (24 atoms): 26 s (16 k-points, bands at 1 k-point) and 39 s (18 k-points, bands at 6 k-points) on 16 vCPUs (AMD EPYC).", "HSE06+SOC single point with band energies (24 atoms, 16 k-points, bands at 1 k-point): 1.9 min on 32 vCPUs (AMD EPYC).", "Together these used 79 vCPU-minutes."]}}